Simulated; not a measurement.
{"formula": "Ca2Au2BiSb", "space_group": "Pm", "property": "Bader charges", "method": {"name": "r²SCAN+rVV10, with Bader's analysis of the density", "program": "our DFT code", "known_error": "In our tests on over 100 crystals, our DFT code's and VASP's mean charges of an element differed by 0.01 e in the median, and by about 0.3 e at most, in perchlorates, where our DFT code's match a calculation with all the electrons."}, "notes": ["Sites are numbered by element in the order of the structure's list, and are given only where an element's atoms differ by 0.05 e or more.", "A Bader charge is not an oxidation state: in a salt it's usually smaller, and in an alloy it also counts how the atoms share the space.", "Our own script averages the atoms' charges, and gives any maximum of the density on a bond between two like atoms of a non-metal or metalloid to those atoms.", "Electrons between the atoms, as in an electride, count as an atom's unless the density has a maximum there.", "The values leave out spin–orbit coupling."], "caution": "The crystal's structure or ground state is in some doubt; see the notes after the results.", "structure": {"cell": {"a": 11.772, "b": 4.808, "c": 11.771, "beta": 109.46}, "sites": [["Ca", "1a", 0, 0, 0], ["Ca", "1a", 0.246, 0, 0.7422], ["Ca", "1a", 0.4958, 0, 0.4959], ["Ca", "1a", 0.7433, 0, 0.2464], ["Ca", "1b", 0.1206, 0.5, 0.3707], ["Ca", "1b", 0.374, 0.5, 0.1207], ["Ca", "1b", 0.6184, 0.5, 0.8683], ["Ca", "1b", 0.8723, 0.5, 0.6249], ["Au", "1a", 0.0025, 0, 0.7531], ["Au", "1a", 0.2491, 0, 0.4932], ["Au", "1a", 0.4952, 0, 0.2503], ["Au", "1a", 0.7465, 0, 0.9959], ["Au", "1b", 0.1283, 0.5, 0.1226], ["Au", "1b", 0.365, 0.5, 0.8648], ["Au", "1b", 0.6169, 0.5, 0.616], ["Au", "1b", 0.8653, 0.5, 0.3724], ["Bi", "1a", 0.4947, 0, 0.9946], ["Bi", "1a", 0.7465, 0, 0.7459], ["Bi", "1a", 0.9955, 0, 0.4968], ["Bi", "1b", 0.8718, 0.5, 0.1217], ["Sb", "1a", 0.2475, 0, 0.2462], ["Sb", "1b", 0.1224, 0.5, 0.8724], ["Sb", "1b", 0.37, 0.5, 0.6186], ["Sb", "1b", 0.6199, 0.5, 0.3711]], "relaxed_in": "r²SCAN+rVV10", "starting_structure": "a calculated one from the Open Quantum Materials Database"}, "values": {"mean_charges_e": {"Ca": 1.42, "Au": -1.05, "Bi": -0.37, "Sb": -0.37}, "charges_of_unlike_sites_e": {"Sb1": -0.36, "Sb2": -0.35, "Sb3": -0.4, "Sb4": -0.36}, "mean_basin_volumes_Å3": {"Ca": 14.0, "Au": 29.1, "Bi": 36.5, "Sb": 34.5}}, "ground_state": {"method": "r²SCAN+rVV10", "program": "our DFT code", "energy_above_hull_meV_per_atom": 9, "magnetic_order": "none"}, "notes_on_the_results": {"notes": ["The remaining notes are on the crystal's structure and ground state.", "The ground state's bands, in r²SCAN+rVV10, touch or overlap only slightly, and that functional can close a real gap.", "Spin–orbit coupling takes the ground state's density of states at the Fermi level from 0.04 to 0.07 per eV per atom."]}, "run_times": {"this_property": ["Our DFT code, r²SCAN+rVV10 single point with Bader charges (24 atoms, 144 k-points): 46 s on 16 vCPUs (AMD EPYC)."]}}